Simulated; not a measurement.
{"material": "amorphous Zr₅₀Hf₃₆Mg₁₄ oxide", "family": "amorphous high-κ oxides", "design": {"base": "Zr", "second": "Mg", "second_percent": 14, "third": "Hf", "third_percent": 36, "fourth": null, "fourth_percent": 0, "nitrogen": 0}, "nominal_atomic_percent": {"Hf": 12.59, "Mg": 4.9, "O": 65.03, "Zr": 17.48}, "method": "One cell of this glass, which learned potentials quenched from the melt and DFT then relaxed. One cell's values scatter about the glass's. Springs kept the hot anions from pairing. So fast a quench leaves more disorder than a real glass has, and the composition may really crystallise or unmix. VASP then calculated the cells in r²SCAN+rVV10 at one k-point, without spin. A cell counts as relaxed if no force is over 0.15 eV/Å. A learned potential proposes how the ions follow a strain or a field, and directions in which it slides are pinned. That can leave one cell's modulus a fifth too high. The moduli are Voigt's averages, an upper bound. Neighbours are counted within 1.32 times the cation's usual distance to its three nearest anions, and their means are over the cations. The mean bond length averages each kind of bond's median. The formation energy is from the elements' crystals and molecules, whose runs had their own cutoff and k-meshes, with no correction. The electrons' responses are plain r²SCAN's. The spectrum is of independent electrons on a finer mesh, with the empty bands raised by HSE06's shift. Tauc's line is fitted where α is 30,000 to 200,000 per cm, and no gap is given where it ends well below the cells' lowest transitions. The index is at 633 nm, from ε∞ in a finite field, with that spectrum's dispersion.", "check_against_measurements": {"summary": "Against measurements on dense films and bulk glasses of oxides and oxynitrides, this method's mean error, and its root-mean-square error in a change, were: density 1% low and 5% (45 cases); Young's modulus 18% low and 21% (29 cases); index 1% high and 3% (34 cases); dielectric constant κ 3% low and 37% (76 cases); Tauc gap 13% low and 23% (31 cases, and 1 with no value). Over amorphous materials of all sorts, they were 1% high and 2% for 50 bond lengths, and 1% high and 13% for 53 coordination numbers. No formation energy or thermal conductivity was compared.", "properties": {"density": {"bar": "met", "least_change_taken_as_resolved": "12%"}, "Young's modulus": {"bar": "missed, with an error in a change of 21% (23% among films), against a bar of 11% and 64% for predicting no change", "least_change_taken_as_resolved": "26%"}, "refractive index": {"bar": "missed, with an error in a change of 4.1% among films, against a bar of 3.5% and 19% for predicting no change", "least_change_taken_as_resolved": "7%"}, "dielectric constant κ": {"bar": "missed, with an error in a change of 37% (45% among films), against a bar of 15% and 90% for predicting no change", "least_change_taken_as_resolved": "57%"}, "Tauc gap": {"bar": "missed, with an error in a change of 23%, against a bar of 9% and 39% for predicting no change", "least_change_taken_as_resolved": "26%"}, "mean bond length": {"bar": "missed, with an error in a change of 2.7% among films, against a bar of 2% and 22% for predicting no change", "least_change_taken_as_resolved": "4%"}, "mean coordination number": {"bar": "missed, with an error in a change of 13% (15% among films), against a bar of 10% and 69% for predicting no change", "least_change_taken_as_resolved": "17%"}}}, "known_limit": "In the comparison with measurements, five of nine films with much La or Zr had a calculated κ of 1.6 to 1.8 times the measured one, though two of LaLuO₃ had a third too little. So a rise in κ that comes from adding either may not be real.", "atoms_in_the_cell": {"Hf": 13, "Mg": 5, "O": 67, "Zr": 18}, "density_g_per_cm3": 6.952, "youngs_modulus_gpa": 113.502, "mean_coordination": 6.306, "mean_bond_length_angstrom": 2.113, "formation_energy_ev_per_atom": -3.597, "static_dielectric_constant": 24.509, "refractive_index": 2.136, "tauc_gap_ev": 5.146, "bulk_modulus_gpa": 103.495, "shear_modulus_gpa": 43.084, "electronic_dielectric_constant": 4.414, "hse06_gap_between_levels_at_gamma_ev": 4.91, "failures": [], "structure_from_the_learned_potential": {"cubic_cell_side_angstrom": 10.743, "positions_angstrom": {"Hf": [[5.936, 4.596, 10.547], [0.815, 3.632, 7.973], [1.115, 6.634, 6.612], [0.153, 9.585, 3.15], [1.899, 1.697, 3.795], [7.721, 9.591, 3.495], [0.726, 1.467, 0.382], [3.451, 4.774, 5.624], [3.245, 9.841, 6.009], [6.062, 4.66, 7.341], [9.467, 1.846, 3.108], [6.524, 10.619, 6.448], [6.052, 7.849, 1.513]], "Mg": [[0.238, 4.893, 3.814], [4.469, 1.985, 7.338], [1.371, 4.684, 0.748], [0.029, 0.66, 6.275], [10.322, 6.614, 9.341]], "O": [[3.13, 4.924, 10.433], [4.929, 10.344, 0.456], [8.993, 6.248, 0.044], [2.085, 0.732, 5.547], [10.147, 4.645, 9.123], [2.229, 9.481, 3.383], [6.507, 1.612, 7.461], [0.317, 2.962, 3.706], [9.64, 8.497, 9.344], [3.815, 0.999, 2.936], [2.619, 2.577, 8.024], [4.929, 9.446, 7.481], [3.787, 8.137, 1.784], [4.751, 0.604, 5.641], [7.842, 0.483, 9.957], [4.703, 1.177, 9.214], [6.603, 6.782, 3.23], [2.531, 5.872, 2.108], [2.458, 10.127, 7.945], [7.41, 4.597, 1.291], [7.152, 0.538, 4.516], [10.552, 8.972, 1.188], [10.547, 0.118, 10.044], [4.222, 5.908, 4.107], [9.446, 8.973, 4.556], [2.652, 0.889, 10.672], [7.406, 9.307, 7.898], [5.022, 3.749, 8.851], [5.084, 6.008, 1.007], [9.878, 7.002, 6.913], [4.771, 6.159, 6.711], [8.623, 0.348, 6.721], [6.608, 1.258, 1.97], [9.077, 10.681, 2.351], [0.934, 6.653, 0.216], [8.203, 8.269, 1.827], [4.441, 7.893, 9.62], [6.783, 5.101, 5.302], [9.78, 2.398, 1.143], [10.64, 0.608, 4.307], [1.287, 7.387, 8.488], [8.052, 2.936, 3.836], [5.527, 3.604, 3.239], [1.969, 8.212, 5.725], [1.134, 3.138, 10.054], [4.287, 8.434, 4.84], [0.558, 7.508, 3.195], [6.512, 5.834, 9.091], [10.413, 4.905, 1.777], [1.744, 5.803, 4.781], [6.945, 8.434, 10.43], [7.039, 8.855, 5.338], [9.118, 5.538, 4.154], [4.911, 3.008, 0.64], [7.324, 6.865, 6.892], [7.529, 3.083, 9.972], [7.991, 3.851, 7.299], [2.384, 9.12, 10.542], [10.362, 2.094, 7.589], [5.918, 9.39, 2.722], [2.997, 3.402, 4.148], [4.848, 3.486, 6.199], [10.672, 4.65, 6.345], [1.201, 0.545, 2.119], [10.735, 9.653, 7.148], [2.317, 3.082, 1.589], [2.246, 5.073, 7.266]], "Zr": [[3.93, 9.994, 9.345], [5.823, 7.113, 5.143], [3.768, 4.265, 2.323], [3.219, 10.224, 1.645], [3.303, 2.838, 9.925], [0.806, 9.322, 8.979], [8.797, 9.553, 0.076], [5.646, 1.621, 3.666], [7.308, 4.745, 3.352], [9.124, 4.225, 0.173], [3.02, 6.969, 0.181], [6.246, 7.806, 8.593], [10.1, 6.98, 1.578], [8.963, 8.836, 6.644], [6.182, 1.292, 0.06], [8.794, 5.383, 6.154], [2.678, 7.407, 3.707], [8.331, 1.905, 8.145]]}}, "structure_relaxed_by_dft": {"cubic_cell_side_angstrom": 10.719, "positions_angstrom": {"Hf": [[5.924, 4.588, 10.522], [0.813, 3.619, 7.945], [1.116, 6.627, 6.611], [0.159, 9.553, 3.142], [1.879, 1.698, 3.766], [7.698, 9.539, 3.485], [0.751, 1.482, 0.4], [3.443, 4.757, 5.61], [3.229, 9.824, 5.988], [6.057, 4.648, 7.316], [9.403, 1.831, 3.105], [6.52, 10.588, 6.432], [5.997, 7.851, 1.493]], "Mg": [[0.237, 4.877, 3.811], [4.471, 1.983, 7.315], [1.362, 4.671, 0.753], [0.031, 0.653, 6.249], [10.299, 6.603, 9.33]], "O": [[3.122, 4.905, 10.404], [4.938, 10.304, 0.459], [8.956, 6.236, 0.038], [2.077, 0.737, 5.531], [10.139, 4.639, 9.097], [2.236, 9.467, 3.404], [6.5, 1.612, 7.434], [0.287, 2.949, 3.679], [9.623, 8.488, 9.311], [3.81, 1.012, 2.929], [2.615, 2.559, 7.979], [4.916, 9.424, 7.457], [3.774, 8.113, 1.78], [4.749, 0.604, 5.615], [7.828, 0.494, 9.938], [4.707, 1.172, 9.185], [6.58, 6.797, 3.221], [2.52, 5.844, 2.096], [2.459, 10.121, 7.926], [7.398, 4.59, 1.283], [7.168, 0.537, 4.499], [10.52, 8.932, 1.191], [10.542, 0.127, 10.039], [4.218, 5.883, 4.091], [9.434, 8.95, 4.552], [2.669, 0.886, 10.647], [7.389, 9.285, 7.884], [5.01, 3.732, 8.822], [5.073, 5.983, 1.025], [9.859, 6.978, 6.908], [4.748, 6.127, 6.693], [8.608, 0.328, 6.706], [6.6, 1.278, 1.99], [9.049, 10.64, 2.335], [0.917, 6.627, 0.227], [8.167, 8.241, 1.82], [4.426, 7.874, 9.611], [6.773, 5.094, 5.291], [9.752, 2.38, 1.145], [10.61, 0.605, 4.282], [1.3, 7.369, 8.489], [8.035, 2.967, 3.866], [5.513, 3.606, 3.227], [1.976, 8.186, 5.716], [1.138, 3.13, 10.018], [4.283, 8.416, 4.827], [0.564, 7.483, 3.19], [6.48, 5.821, 9.064], [10.381, 4.885, 1.769], [1.746, 5.788, 4.779], [6.924, 8.43, 10.404], [7.023, 8.834, 5.328], [9.099, 5.568, 4.116], [4.893, 3.007, 0.641], [7.299, 6.838, 6.886], [7.506, 3.08, 9.943], [7.985, 3.845, 7.285], [2.374, 9.107, 10.526], [10.339, 2.077, 7.571], [5.884, 9.387, 2.717], [2.981, 3.386, 4.141], [4.857, 3.465, 6.161], [10.656, 4.629, 6.307], [1.215, 0.519, 2.11], [0.02, 9.627, 7.122], [2.27, 3.051, 1.595], [2.243, 5.056, 7.254]], "Zr": [[3.921, 9.981, 9.329], [5.8, 7.101, 5.131], [3.76, 4.243, 2.308], [3.227, 10.205, 1.656], [3.305, 2.832, 9.877], [0.81, 9.317, 8.967], [8.773, 9.541, 0.079], [5.628, 1.63, 3.709], [7.277, 4.757, 3.333], [9.107, 4.205, 0.168], [2.984, 6.951, 0.165], [6.221, 7.792, 8.572], [10.036, 6.952, 1.598], [8.955, 8.825, 6.638], [6.168, 1.296, 0.084], [8.777, 5.371, 6.123], [2.674, 7.383, 3.693], [8.317, 1.904, 8.13]]}}, "run_times": ["melt and quench on the learned potential PET-MAD-S 1.6 (with VASP's single points, to correct its pressure), 6 runs (97 to 103 atoms): 4,065 to 4,497 s each on 4 vCPUs (Intel Xeon).", "r²SCAN+rVV10 relaxation in VASP, 6 runs (97 to 103 atoms): 398 to 1,044 s each on 16 vCPUs (AMD EPYC).", "r²SCAN response to a field in VASP, 4 runs (103 atoms): 1,711 to 2,436 s each on 16 vCPUs (AMD EPYC, Intel Xeon).", "r²SCAN+rVV10 force constants in VASP, 4 runs (103 atoms): 498 to 1,680 s each on 16 vCPUs (AMD EPYC, Intel Xeon).", "r²SCAN+rVV10 elastic constants in VASP, 6 runs (97 to 103 atoms): 807 to 1,275 s each on 16 vCPUs (AMD EPYC).", "HSE06 levels in VASP, 4 runs (103 atoms): 176 to 330 s each on 16 vCPUs (AMD EPYC, Intel Xeon).", "r²SCAN optical spectrum in VASP, 4 runs (103 atoms): 882 to 1,161 s each on 16 vCPUs (AMD EPYC)."]}